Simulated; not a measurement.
{"step": "CH2N(CH2)CH2CH2N* → CH2N(CH)CH2CH2N* + H*", "face": "CoSi₂(110)", "about": "Part of a network of reactions for the thermal atomic layer deposition of CoSi2 on itself. The slab was cut from the crystal at rev-vdW-DF2's lattice (a = 5.349 Å), and is 7.6 Å thick, with its lowest 60% of atoms held and Co and Si outermost. In rev-vdW-DF2 its surface energy is 16% above that of the lowest face that was tried, (111), at chemical potentials midway between those of the film's equilibria with its two neighbouring solids. In rev-vdW-DF2's tests of this slab with Cl, CO and an adatom, a finer k-mesh than the energies' moved an energy of adsorption by up to 0.03 eV (1.8%), a wider cell (where the site was the same) by 0.02 eV (1.3%), and more held layers by 0.03 eV (1.8%), where the percentages are of those energies' mean size.", "method": "Plane-wave PAW DFT in our DFT code. rev-vdW-DF2 made the structures and vibrations, from starts that learned potentials proposed, and r²SCAN+rVV10, optB88-vdW and RPBE are single points on those structures. optB88-vdW is close kin to rev-vdW-DF2, so their agreement shows little, and RPBE has no dispersion, so it binds large fragments too weakly. A star marks what is adsorbed. Each fragment is alone in its cell on a clean face, where a film that grows is crowded and rough. Energies are electronic, with no zero-point energy unless they say so. The slab is Co30Si60, with its lowest 54 atoms held, in a cell of 1.21 nm² by 25 Å, with a dipole correction. Its k-mesh is 2×2 shifted for structures and 3×3 shifted for energies, which are extrapolated from a Gaussian smearing of 0.2 eV. Each energy had a search for lower electronic states. rev-vdW-DF2's also tested for a magnet, and the other methods have spin only where it found one. Wavenumbers are with the slab held still, so by the reduced mass the stretch of a bond to one of its atoms is too low, by up to about half where that atom is much the lighter. Reactants and products are each at their lowest found, and apart, from runs that aren't among those timed here. Atoms count as bonded within 1.22 times the sum of their covalent radii plus 0.1 Å, and hollows of different stacking aren't told apart.", "search": "The learned potential PET-MAD began 18 scans and 40 guesses with the bonds half made, and refined the lowest, which it also tried at 24 other places. Another learned potential climbed from 32 copies of the lowest tops. DFT tried 2 of the lowest paths, and a lower one may exist. Moves between sites and conformers are taken to be faster than the step. One calculator jumped between all these structures, which is the likely cause of any warning on its trajectory's energy.", "known_errors": ["Against 15 barriers of small molecules on Ru, Rh, Ir and NiAl, derived from measurements (three are those of functionals that match molecular beams, one of them RPBE), the mean absolute error was 0.41 eV (46% of the mean size) in rev-vdW-DF2, 0.50 (55%) in r²SCAN+rVV10, 0.35 (39%) in optB88-vdW and 0.16 (18%) in RPBE. On average rev-vdW-DF2 put the 7 from the gas 0.56 eV (77%) too low, the 5 splittings on the surface 0.29 eV (31%) too low and the 3 recombinations 0.28 eV (22%) too high. In rev-vdW-DF2, 29 differences between them of over 0.2 eV (0.87 on average) were 58% off, and 86% had the right sign. So rev-vdW-DF2 missed our pass mark (0.2 eV and 25%, with differences under 50% off and 85% right in sign). RPBE met it. Trends between faces are barely tested. No measured case had a halogen, a precursor or a large ligand, or was on Mo or a silicide.", "A random 162 steps were searched again on PET-MAD alone, about three times as hard and from another seed. In rev-vdW-DF2 its top was over 0.1 eV lower (about 14% of a typical barrier) in 24, and that much higher in 11. Only 10 of the lower ones were converged saddles that lead to the products, and those were at most 0.5 eV lower.", "As a test of the program alone, VASP made r²SCAN+rVV10 single points on the same structures for 1099 steps of smaller fragments without spin. Its barriers differed from our DFT code's by a mean 0.004 eV (0.6% of their mean size), and by at most 0.03."], "outcome": "The top is a saddle that was converged on DFT's forces, with a negative curvature along its mode. DFT relaxations from its two sides gave the structures before and after it. Those could stop at 0.05 eV/Å, so either may be a shelf and no true minimum.", "top_above_the_reactants_eV": {"rev-vdW-DF2": 0.68, "r²SCAN+rVV10": 0.59, "optB88-vdW": 0.73, "RPBE": 0.76, "range": "0.17 eV, 25% of their mean size (0.14 eV without RPBE)"}, "reaction_energy_eV": {"rev-vdW-DF2": 0.12, "r²SCAN+rVV10": 0.0, "optB88-vdW": 0.12, "RPBE": 0.17, "range": "0.17 eV, 166% of their mean size (0.12 eV without RPBE)", "signs": "too near zero to tell"}, "rates": {"about": "By transition-state theory, at kT/h over the highest in free energy of the top and the two sides, with no tunnelling, diffusion or count of equivalent paths. Where two fragments meet, a constant is per site, and is to be multiplied by both coverages. The adsorbate's atoms vibrate harmonically on a rigid slab, with imaginary modes and those under 50 cm⁻¹ raised to that, which understates the entropy of what is loosely bound.", "°C": [200, 300, 400], "forward": {"rev-vdW-DF2_zero_point_change_to_the_top_eV": -0.2, "rev-vdW-DF2_prefactor_over_the_top_at_300_°C_per_s": "1.3e+13", "log10_rate_constant_per_s": {"rev-vdW-DF2": [7.9, 8.9, 9.6], "r²SCAN+rVV10": [8.9, 9.7, 10.3], "optB88-vdW": [7.3, 8.4, 9.2], "RPBE": [7.0, 8.2, 9.0], "range": [1.9, 1.5, 1.3], "range_without_RPBE": [1.6, 1.3, 1.1]}}, "backward": {"rev-vdW-DF2_zero_point_change_to_the_top_eV": -0.07, "rev-vdW-DF2_prefactor_over_the_top_at_300_°C_per_s": "2.4e+13", "log10_rate_constant_per_s": {"rev-vdW-DF2": [8.1, 9.1, 9.8], "r²SCAN+rVV10": [7.8, 8.8, 9.6], "optB88-vdW": [7.4, 8.5, 9.3], "RPBE": [7.7, 8.8, 9.5], "range": [0.7, 0.6, 0.5], "range_without_RPBE": [0.7, 0.6, 0.5]}}}, "in_rev-vdW-DF2": {"apart": {"CH2N(CH2)CH2CH2N*": "C to 1 Co; N to 1 Co; C to 1 Si; N to 2 Si", "CH2N(CH)CH2CH2N*": "C to 1 Co and 1 Si; N to 1 Co; C to 1 Si; N to 2 Si", "H*": "H to 1 Co and 1 Si"}, "along_the_path": {"before": {"eV_against_the_top_on_the_structures_mesh": -0.29, "parting_C5–H6_Å": 1.17, "bonded": "C to 1 Si (×2); H to 1 Co (×2); N to 2 Si"}, "top": {"eV_against_the_top_on_the_structures_mesh": 0.0, "parting_C5–H6_Å": 1.7, "bonded": "C to 1 Si (×2); H to 1 Co (×2); N to 2 Si"}, "after": {"eV_against_the_top_on_the_structures_mesh": -0.13, "parting_C5–H6_Å": 2.32, "bonded": "C to 1 Si (×2); H to 1 Co and 1 Si; N to 2 Si"}}, "at_the_top": {"bonds_to_the_slab_Å": {"C1–Si(s)": [1.95], "H3–Co(s)": [1.84], "C5–Si(s)": [1.87], "H6–Co(s)": [1.53], "N14–Si(s)": [1.76, 1.77]}, "own_bonds_Å": {"C1–H3": 1.16, "C1–N4": 1.44, "N4–C5": 1.38, "N4–C8": 1.46, "C8–C11": 1.56, "C11–N14": 1.46}, "bader_charge_e": -2.7, "bader_charges_e": {"C1": -0.26, "N4": -1.06, "C5": -0.25, "C8": 0.34, "C11": 0.36, "N14": -1.81}, "work_function_eV": {"clean": 5.09, "with_it": 4.21}, "d_band_centre_of_the_bonded_atoms_when_clean_eV": -1.17, "largest_move_of_a_slab_atom_Å": 0.12, "wavenumbers_cm-1": "682i 123 138 162 240 277 303 325 337 396 506 573 591 627 666 693 792 854 916 974 1056 1099 1105 1143 1164 1211 1230 1280 1316 1326 1381 1397 1434 1445 1838 2323 2867 2916 2933 2950 2991 2998", "structure_Å": "C1 0.00 0.00 1.66; H2 -0.22 -0.80 2.39; H3 -0.98 0.62 1.70; N4 1.09 0.83 2.12; C5 2.36 0.77 1.61; H6 2.71 2.42 1.42; H7 3.15 0.77 2.37; C8 0.80 1.82 3.14; H9 0.19 1.37 3.94; H10 1.76 2.12 3.59; C11 0.06 3.07 2.56; H12 0.45 3.98 3.03; H13 -1.01 3.02 2.82; N14 0.16 3.16 1.11; Si(s) 0.14 -0.93 -0.05; Co(s) -1.74 0.52 0.03; Si(s) 2.84 -0.03 -0.02; Co(s) 3.35 2.30 0.03; Si(s) -1.07 2.75 -0.08; Si(s) 1.46 3.62 0.01"}}, "run_times": ["a search for a fragment's poses with the learned potential PET-MAD (104 atoms): 922 s on 16 vCPUs (AMD EPYC).", "a search for a step's saddles with the learned potential PET-MAD (104 atoms): 1,029 s on 16 vCPUs (AMD EPYC).", "rev-vdW-DF2 search for a saddle and its ends in our DFT code, with the learned potential PET-MAD choosing the steps (104 atoms): 755 s on 16 vCPUs (AMD EPYC).", "rev-vdW-DF2 relaxation of a slab in our DFT code (90 atoms): 25 s on 16 vCPUs (AMD EPYC).", "rev-vdW-DF2 single point on a slab in our DFT code, with a search for lower electronic states, 3 runs (90 to 104 atoms): 59 to 829 s each on 16 vCPUs (AMD EPYC, Intel Xeon).", "r²SCAN+rVV10 single point on a slab in our DFT code, with a search for lower electronic states, 2 runs (90 to 104 atoms): 120 to 132 s each on 16 vCPUs (AMD EPYC).", "optB88-vdW single point on a slab in our DFT code, with a search for lower electronic states, 2 runs (90 to 104 atoms): 55 to 154 s each on 16 vCPUs (AMD EPYC, Intel Xeon).", "RPBE single point on a slab in our DFT code, with a search for lower electronic states, 2 runs (90 to 104 atoms): 38 to 56 s each on 16 vCPUs (AMD EPYC, Intel Xeon).", "searches for saddles and their ends with a learned potential, and not DFT (104 atoms): 27 s on one shared H100.", "rev-vdW-DF2 force constants of an adsorbate by finite differences in our DFT code, 3 runs (104 atoms): 605 to 1,030 s each on 16 vCPUs (AMD EPYC, Intel Xeon)."]}